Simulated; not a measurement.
{"formula": "VGe2", "space_group": "P6_422", "property": "electric field gradients and quadrupole couplings", "method": {"name": "r²SCAN", "program": "dft", "known_error": "In our tests on 74 crystals, none a known magnet or with a U, 83 quadrupole couplings lay typically 10% from the measured ones, but small ones can be far off, and in four salts with nearly degenerate d orbitals Fe's Mössbauer splittings were mostly 1.6 to 3 times too large."}, "notes": ["The gradients are for atoms at rest. Vzz is the tensor's principal value of largest size. A coupling is the size of eQVzz/h, for the isotope's tabulated quadrupole moment Q (Stone, IAEA, INDC(NDS)-0833, 2021).", "The gradients are those of the magnetic state, whose order, uneven filling of the orbitals or slight distortion can give a site a gradient or an asymmetry that the structure's symmetry forbids. Where it makes a site's atoms differ, the largest is given. An NQR line leaves out the hyperfine field of that order, which would split it."], "caution": "Some of these results are doubtful; see the notes after them.", "structure": {"cell": {"a": 4.775, "c": 6.582}, "sites": [["V", "3c", 0.5, 0, 0], ["Ge", "6i", 0.1662, 0.3324, 0]], "relaxed_in": "r²SCAN", "starting_structure": "a guess, made by putting other elements into another crystal's structure, and relaxing or resizing it with learned potentials"}, "values": {"sites": {"V": {"Vzz_1e21_V_per_m2": -1.1, "asymmetry": 0.7, "Vzz_axis": "at right angles to c", "isotope": "51V", "quadrupole_coupling_size_MHz": 1.38, "highest_NQR_line_MHz": 0.28}, "Ge": {"Vzz_1e21_V_per_m2": -6.92, "asymmetry": 0.6, "isotope": "73Ge", "quadrupole_coupling_size_MHz": 32.8, "highest_NQR_line_MHz": 5.3}}}, "ground_state": {"method": "r²SCAN", "program": "dft", "energy_above_hull_meV_per_atom": 95, "magnetic_order": "ferromagnetic"}, "notes_on_the_results": {"notes": ["By Löwdin's projections, V's d orbitals hold 4.12 electrons, and dxy + dx²−y² − (dxz + dyz)/2 − dz² is −0.08, with z along the axis of Vzz. These counts move charge from anions to cations, so they compare only between sites with like neighbours, and to about 0.03 electron. A positive imbalance makes Vzz more positive, but uneven p orbitals, which aren't counted, often outweigh it.", "At Ge, a coarser mesh of k-points may change the gradient by up to a quarter, or by 0.04 × 10²¹ V/m² where it is small.", "The remaining notes are on the crystal's structure and ground state.", "Learned potentials relaxed some other structures of this formula and put them higher, and DFT didn't calculate them, so one may still be lower.", "DFT often gives a metal weak moments that the real one lacks, so this one's may not be real."]}, "run_times": {"this_property": ["r²SCAN single point with electric field gradients, 2 runs (9 atoms, spin-polarised): 63 s (1,690 k-points) and 89 s (3,757 k-points) on 16 vCPUs (AMD EPYC).", "r²SCAN single point (9 atoms, 864 k-points, spin-polarised): 2.0 min on 4 vCPUs (AMD EPYC).", "Together these used 49 vCPU-minutes."]}}